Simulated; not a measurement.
{"series": "Knocking H, kicked with any ligands of its own, off Si(110), with one H on each top Si atom, along the normal, after a modification (2 in the cell, or 1.6 per nm²)", "what_changes": "the modifier, and with it the site", "about": "These values are gathered from the members' own records, and the series may have further members that aren't given here. A pair of members is compared in the methods that have both. The methods disagree on it if two put it in opposite orders, each by more than any stated margin, and it's otherwise too close to tell if one is within that margin. Signs are counted likewise. A percentage is null where the mean size is within the margin. Agreement between methods doesn't show that they're right.", "quantities": [{"quantity": "the least kick that takes it off, in eV", "methods_and_checks": ["Molecular dynamics in r²SCAN in VASP, on few k-points, with each threshold found to within 3%. Where surfaces are compared, each has one site, chosen for its few bonds to the host, and beside a foreign atom if any is. It needn't be the easiest site. A group's atoms all get the same velocity, and the threshold for a recoil of just one of them could be quite different. A sample was searched again in other functionals. Three thresholds in r²SCAN were checked against electron-beam damage. A threshold's largest part is the energy to free an atom, which was checked by 24 elements' cohesive energies, without zero-point or spin–orbit terms. In r²SCAN those are a mean of 0.36 eV (6%) off, and the differences between elements 0.51 eV (25%), of which 94% have the right sign. The three thresholds meet the marks that were set beforehand, but those differences miss theirs, of 20%, so a comparison between elemental solids is rough."], "members": [{"member": "added H: H from atom 83, with 1 bond to Si", "r²SCAN": 3.79}, {"member": "added HCl: H from atom 87, with 1 bond to Si", "r²SCAN": 3.98}, {"member": "added HF: H from atom 80, with 1 bond to Si", "r²SCAN": 4.32}]}, {"quantity": "the frozen removal energy, in eV", "methods_and_checks": ["In VASP, on few k-points. The energy to take the kicked atoms far away with every atom frozen, theirs and the slab's, as single points on the r²SCAN structure. The slab and the free atoms are each neutral, and each the lowest that a few starting spins led to. The other methods start from r²SCAN's electronic states, and only rVV10 has long-range dispersion. Nothing relaxes, so it's more than a desorption energy. It can't be measured."], "members": [{"member": "added H: H from atom 83, with 1 bond to Si", "r²SCAN": 3.64, "r²SCAN+rVV10": 3.65, "PBEsol": 3.65, "RPBE": 3.5, "HSE06": 3.63}, {"member": "added HCl: H from atom 87, with 1 bond to Si", "r²SCAN": 3.69, "r²SCAN+rVV10": 3.71, "PBEsol": 3.67, "RPBE": 3.48, "HSE06": 3.67}, {"member": "added HF: H from atom 80, with 1 bond to Si", "r²SCAN": 3.89, "r²SCAN+rVV10": 3.9, "PBEsol": 3.85, "RPBE": 3.68, "HSE06": 3.86}], "agreement": {"margin": 0.1, "all methods": {"on_each_member's_sign": {"agree": 3, "disagree": 0}, "on_each_pair's_order": {"agree": 2, "disagree": 0, "too_close_to_tell": 1}}, "r²SCAN+rVV10 against r²SCAN": {"on_each_member's_sign": {"agree": 3, "disagree": 0}, "on_each_pair's_order": {"agree": 2, "disagree": 0, "too_close_to_tell": 1}, "mean_difference": 0.0133, "mean_absolute_difference_as_percent_of_the_mean_size": 0.4, "mean_absolute_difference_in_changes_between_members_as_percent_of_their_mean_size": 4.0}, "PBEsol against r²SCAN": {"on_each_member's_sign": {"agree": 3, "disagree": 0}, "on_each_pair's_order": {"agree": 2, "disagree": 0, "too_close_to_tell": 1}, "mean_difference": -0.0167, "mean_absolute_difference_as_percent_of_the_mean_size": 0.6, "mean_absolute_difference_in_changes_between_members_as_percent_of_their_mean_size": 20.0}, "RPBE against r²SCAN": {"on_each_member's_sign": {"agree": 3, "disagree": 0}, "on_each_pair's_order": {"agree": 2, "disagree": 0, "too_close_to_tell": 1}, "mean_difference": -0.187, "mean_absolute_difference_as_percent_of_the_mean_size": 5.0, "mean_absolute_difference_in_changes_between_members_as_percent_of_their_mean_size": 28.0}, "HSE06 against r²SCAN": {"on_each_member's_sign": {"agree": 3, "disagree": 0}, "on_each_pair's_order": {"agree": 2, "disagree": 0, "too_close_to_tell": 1}, "mean_difference": -0.02, "mean_absolute_difference_as_percent_of_the_mean_size": 0.5, "mean_absolute_difference_in_changes_between_members_as_percent_of_their_mean_size": 8.0}}}]}